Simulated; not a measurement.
{"material": "amorphous SiO₂/largely crystalline HfO₂ with an oxide layer of 50% Ca and 50% Y", "family": "dipole layers between amorphous silica and largely crystalline hafnia", "design": {"dopant": "Ca", "codopant": "Y", "share": 50}, "added_cations_1e14_per_cm2": {"Ca": 3.63, "Y": 3.63}, "method": "Learned potentials made this structure. NEP89 quenched the two films, and PET-MAD relaxed them, and then, with every mass set to 25 u, melted the middle of the stack at 5000 K, held it at 3200 K for 4.5 ps, cooled it to 1400 K in 9 ps and then to 100 K, and relaxed it. r²SCAN at 500 eV (PAW, Γ point, dipole correction) then relaxed it for up to 12 steps, towards 0.12 eV/Å. Atoms tagged 0 stayed where the potentials put them, and those tagged 2 moved as one body. The undoped stacks' and crystalline oxides' values were calculated beforehand in the DFT code, with the same PAW files. A threshold shift is the vacuum step of a blank, which is the same stack with a layer of HfO₂, less this stack's.", "check_against_measurements": "This method missed its check: for six elements, differences between mean shifts were 0.32 V off, where 0.25 was allowed and predicting no change gives 0.44. That supports a large change's direction, and not its size. The other quantities are unchecked. No measured shift was compared for Ca. Measured with Y alone, in other stacks: −0.14 V for 0.1 nm of its oxide, and −0.22 V for 0.7 nm (Zheng et al., IEEE Transactions on Electron Devices, 2022).", "limits": "There is no silicon channel, gate metal or fixed charge, and the layer was put at the interface by hand. The potentials have no explicit long-range electrostatics. PET-MAD's energies favour large dipoles more than r²SCAN's do, so it probably exaggerates differences between layers. The slab's free faces can set its gap. The melt's height is fixed by an assumed volume for each oxide, which the added thickness mostly repeats.", "note": "This is one small glass. Its step scatters from glass to glass by 0.6 to 1.2 V, depending on the layer, so only the mean of many is a prediction. A state's shares are as the DFT code divides it among the atoms, and another division would give other shares.", "zero_of_the_shifts": "The blank only adds HfO₂ to HfO₂, which should shift nothing, yet its vacuum step lies 0.26 ± 0.05 V from that of the stack with no layer, for an unknown cause. So the zero of these shifts is unsure by about that much, and those from the blank were mostly more negative than the measured ones.", "threshold_shift_of_all_cells_V": {"mean": -0.735, "standard_error": 0.08, "cells": 128, "mean_from_the_stack_with_no_layer": -0.47}, "r2SCAN": {"vacuum_step_hafnia_less_silica_eV": 0.222, "slab_gap_eV": 3.666, "highest_filled_state_shares": {"O": 0.94, "Si": 0.0, "Hf": 0.04, "Ca": 0.0, "Y": 0.02}, "lowest_empty_state_shares": {"O": 0.64, "Si": 0.27, "Hf": 0.0, "Ca": 0.09, "Y": 0.0}, "threshold_shift_V": -2.044, "largest_force_left_eV_per_angstrom": 0.042, "dopants": {"Ca": {"effective_coordination_number": 4.17, "oxygen_bond_angstrom": 2.3, "share_of_its_oxygens_on_Si": 0.93, "share_of_its_oxygens_on_Hf": 0.29}, "Y": {"effective_coordination_number": 5.77, "oxygen_bond_angstrom": 2.248, "share_of_its_oxygens_on_Si": 0.16, "share_of_its_oxygens_on_Hf": 0.84}}, "Si_O_Si_bridges": 41, "oxygens_on_one_Si": 14, "O_O_bonds": 0}, "structure_from_the_learned_potentials": {"cell_angstrom": [10.5, 10.5, 28.0], "elements": "O O Si O O O O O O Si Si Si Si O O Si O Si O O O Si Si O O Si O O Si O O O O Si O Si Si O O Si O O O O O O O O Si O O O Si O O O O Si Si Si Si O Si Si O O O O O Si O O Hf O O Hf O Hf Hf O O O Hf Hf O O Hf O Hf O Hf O O O Hf O Hf O O O O O Hf O O O O O O O O O O O O O O O O Hf O O Hf Hf O O O Hf O O Hf Hf O O O Hf O O Hf Hf O Hf Hf Hf O O Ca Ca Y O Y O Y O Ca Ca O O O O O Y", "tags": "110010010100100011101110111010101001111001101001011001010110000100111010212121212121211122222212111112212222111211112111111211222211222212212122111111111111111111", "positions_angstrom": [[8.692, 3.409, 11.086], [4.621, 8.459, 9.64], [0.344, 5.976, 5.934], [9.718, 9.804, 5.123], [2.866, 2.143, 8.712], [4.152, 6.838, 7.621], [7.251, 0.693, 5.007], [6.949, 5.504, 11.13], [0.529, 8.757, 7.242], [6.516, 10.437, 13.646], [0.458, 9.596, 8.614], [3.5, 6.407, 6.194], [4.63, 8.599, 12.8], [6.832, 5.11, 6.484], [0.654, 3.058, 7.666], [5.507, 4.121, 6.353], [6.684, 10.257, 9.521], [1.936, 8.369, 11.268], [7.973, 5.649, 8.835], [6.113, 8.684, 7.627], [0.468, 0.376, 14.512], [4.132, 3.161, 9.11], [7.993, 6.404, 10.246], [4.323, 5.068, 5.737], [0.711, 8.456, 12.346], [0.335, 1.982, 14.284], [3.796, 2.386, 15.606], [5.189, 3.599, 7.861], [1.234, 2.016, 8.764], [5.562, 2.706, 5.481], [3.432, 4.469, 9.737], [8.28, 10.356, 7.21], [6.976, 0.614, 15.019], [6.818, 10.139, 7.894], [4.544, 0.043, 5.091], [10.284, 3.105, 11.486], [5.293, 2.216, 11.929], [7.281, 7.843, 10.086], [9.618, 9.36, 9.4], [5.759, 1.071, 5.644], [3.595, 9.379, 7.241], [5.773, 8.988, 11.737], [3.933, 2.307, 12.814], [9.48, 6.137, 6.864], [10.153, 2.141, 12.79], [8.721, 3.647, 7.214], [3.735, 7.748, 5.232], [1.66, 9.099, 9.792], [0.486, 8.895, 5.607], [0.578, 2.411, 10.207], [2.383, 6.825, 11.059], [1.92, 6.02, 6.412], [4.563, 8.34, 8.045], [0.604, 4.457, 11.735], [1.916, 9.595, 5.163], [4.96, 2.375, 10.33], [0.292, 7.362, 5.038], [6.091, 8.905, 10.201], [3.328, 2.974, 14.204], [8.717, 0.44, 5.739], [3.476, 9.358, 5.613], [0.119, 4.393, 5.456], [10.071, 3.192, 6.45], [7.594, 4.245, 11.966], [9.642, 1.796, 5.737], [0.574, 0.648, 8.238], [7.858, 9.567, 13.279], [0.015, 3.641, 18.513], [2.84, 3.663, 18.458], [8.234, 5.179, 7.351], [9.395, 6.635, 10.952], [5.866, 0.78, 7.24], [6.679, 6.151, 21.466], [1.725, 2.798, 14.131], [4.93, 7.264, 21.175], [4.593, 6.069, 15.003], [6.678, 4.778, 22.938], [4.722, 4.658, 18.816], [1.432, 3.487, 22.566], [10.322, 8.715, 18.528], [3.181, 4.778, 22.937], [6.733, 0.571, 19.269], [8.43, 8.738, 22.562], [10.042, 1.95, 17.572], [1.433, 9.993, 20.98], [4.828, 0.47, 17.28], [8.585, 4.604, 18.91], [8.486, 5.712, 17.232], [3.179, 6.151, 21.464], [3.18, 10.028, 22.938], [10.18, 0.904, 21.462], [10.18, 4.781, 22.939], [3.18, 2.337, 22.993], [6.68, 7.587, 22.991], [1.463, 9.967, 18.739], [1.432, 4.742, 20.982], [8.034, 4.944, 15.246], [10.103, 5.965, 19.395], [4.942, 8.353, 17.342], [1.452, 1.174, 17.423], [6.585, 6.352, 15.243], [8.428, 4.742, 20.983], [8.43, 3.487, 22.566], [1.966, 9.094, 16.889], [10.18, 2.339, 22.99], [3.179, 7.587, 22.989], [4.93, 2.016, 21.176], [10.18, 7.59, 22.99], [6.84, 8.56, 19.089], [4.72, 7.024, 13.116], [3.738, 4.561, 13.997], [8.428, 9.992, 20.978], [9.936, 5.77, 15.224], [10.153, 0.704, 19.316], [3.114, 8.753, 19.122], [3.225, 0.772, 19.341], [8.43, 7.267, 21.175], [3.206, 6.07, 19.325], [6.635, 5.53, 19.191], [5.066, 9.766, 18.866], [1.383, 6.314, 17.357], [8.217, 2.869, 18.116], [8.499, 9.701, 18.81], [6.68, 0.902, 21.466], [6.928, 3.479, 15.664], [5.205, 2.935, 18.129], [10.179, 10.03, 22.932], [1.431, 8.738, 22.562], [4.93, 9.989, 20.981], [1.432, 2.019, 21.175], [10.081, 7.121, 16.739], [1.403, 5.017, 18.894], [4.931, 4.74, 20.98], [6.681, 2.337, 22.992], [6.681, 10.028, 22.937], [4.931, 8.735, 22.564], [3.138, 9.05, 12.292], [8.43, 2.018, 21.174], [3.18, 0.902, 21.466], [3.428, 1.886, 17.586], [1.43, 7.267, 21.174], [3.134, 7.521, 17.516], [10.179, 6.153, 21.466], [4.931, 3.486, 22.564], [8.363, 4.829, 13.24], [8.382, 8.384, 16.844], [9.175, 9.021, 11.425], [1.324, 5.37, 9.813], [6.681, 7.113, 17.482], [9.966, 2.509, 15.553], [1.837, 9.139, 14.68], [3.176, 7.382, 15.325], [6.669, 1.749, 16.945], [5.108, 9.582, 14.0], [4.146, 5.389, 11.66], [10.413, 6.184, 13.036], [8.666, 0.457, 17.166], [10.466, 8.27, 15.135], [6.184, 3.524, 12.33], [6.158, 0.953, 12.397], [4.576, 5.75, 17.064], [8.926, 9.89, 15.226]]}, "structure_after_r2SCAN": {"cell_angstrom": [10.5, 10.5, 28.0], "elements": "O O Si O O O O O O Si Si Si Si O O Si O Si O O O Si Si O O Si O O Si O O O O Si O Si Si O O Si O O O O O O O O Si O O O Si O O O O Si Si Si Si O Si Si O O O O O Si O O Hf O O Hf O Hf Hf O O O Hf Hf O O Hf O Hf O Hf O O O Hf O Hf O O O O O Hf O O O O O O O O O O O O O O O O Hf O O Hf Hf O O O Hf O O Hf Hf O O O Hf O O Hf Hf O Hf Hf Hf O O Ca Ca Y O Y O Y O Ca Ca O O O O O Y", "tags": "110010010100100011101110111010101001111001101001011001010110000100111010212121212121211122222212111112212222111211112111111211222211222212212122111111111111111111", "positions_angstrom": [[8.608, 3.513, 10.961], [4.62, 8.487, 9.638], [0.344, 5.976, 5.934], [9.718, 9.804, 5.123], [2.842, 2.186, 8.73], [4.152, 6.838, 7.621], [7.251, 0.693, 5.007], [6.912, 5.625, 11.08], [0.529, 8.757, 7.242], [6.52, 10.647, 13.619], [0.458, 9.596, 8.614], [3.5, 6.407, 6.194], [4.658, 8.786, 12.754], [6.832, 5.11, 6.484], [0.654, 3.058, 7.666], [5.507, 4.121, 6.353], [6.678, 10.327, 9.497], [1.983, 8.472, 11.227], [7.992, 5.689, 8.823], [6.113, 8.684, 7.627], [0.56, 0.697, 14.385], [4.112, 3.208, 9.099], [7.987, 6.504, 10.21], [4.323, 5.068, 5.737], [0.755, 8.576, 12.287], [0.33, 2.284, 14.164], [3.697, 2.762, 15.479], [5.189, 3.599, 7.861], [1.214, 2.019, 8.775], [5.562, 2.706, 5.481], [3.451, 4.553, 9.678], [8.28, 10.356, 7.21], [6.964, 0.908, 14.945], [6.818, 10.139, 7.894], [4.544, 0.043, 5.091], [10.203, 3.22, 11.35], [5.25, 2.359, 11.898], [7.252, 7.916, 10.001], [9.626, 9.35, 9.404], [5.759, 1.071, 5.644], [3.595, 9.379, 7.241], [5.824, 9.153, 11.708], [3.872, 2.484, 12.744], [9.48, 6.137, 6.864], [10.067, 2.36, 12.712], [8.721, 3.647, 7.214], [3.735, 7.748, 5.232], [1.697, 9.143, 9.726], [0.486, 8.895, 5.607], [0.492, 2.362, 10.184], [2.422, 6.925, 11.036], [1.92, 6.02, 6.412], [4.563, 8.34, 8.045], [0.54, 4.573, 11.475], [1.916, 9.595, 5.163], [4.951, 2.444, 10.294], [0.292, 7.362, 5.038], [6.087, 8.983, 10.182], [3.263, 3.29, 14.052], [8.717, 0.44, 5.739], [3.476, 9.358, 5.613], [0.119, 4.393, 5.456], [10.071, 3.192, 6.45], [7.568, 4.356, 11.902], [9.642, 1.796, 5.737], [0.574, 0.648, 8.238], [7.876, 9.802, 13.258], [0.014, 4.103, 18.29], [2.843, 4.094, 18.313], [8.234, 5.179, 7.351], [9.357, 6.771, 10.952], [5.866, 0.78, 7.24], [6.683, 6.595, 21.309], [1.65, 3.203, 13.943], [4.934, 7.708, 21.018], [4.592, 6.312, 14.892], [6.681, 5.222, 22.781], [4.731, 5.064, 18.689], [1.435, 3.931, 22.409], [10.339, 9.144, 18.383], [3.184, 5.222, 22.78], [6.736, 0.997, 19.105], [8.434, 9.181, 22.405], [10.043, 2.355, 17.463], [1.436, 10.436, 20.822], [4.819, 0.888, 17.143], [8.582, 5.024, 18.762], [8.448, 6.093, 17.068], [3.182, 6.595, 21.307], [3.183, 10.472, 22.781], [10.184, 1.348, 21.305], [10.184, 5.224, 22.782], [3.184, 2.781, 22.836], [6.684, 8.031, 22.834], [1.477, 10.376, 18.586], [1.435, 5.186, 20.825], [7.996, 5.3, 15.12], [10.097, 6.405, 19.212], [4.94, 8.777, 17.196], [1.446, 1.582, 17.294], [6.569, 6.708, 15.069], [8.432, 5.186, 20.826], [8.434, 3.931, 22.409], [2.022, 9.5, 16.735], [10.184, 2.783, 22.833], [3.183, 8.03, 22.832], [4.934, 2.46, 21.019], [10.184, 8.034, 22.833], [6.832, 8.976, 18.944], [4.754, 7.21, 12.998], [3.734, 4.84, 13.794], [8.432, 10.436, 20.821], [9.914, 6.124, 15.076], [10.158, 1.133, 19.175], [3.116, 9.162, 18.985], [3.227, 1.191, 19.195], [8.433, 7.71, 21.018], [3.212, 6.5, 19.166], [6.64, 5.965, 19.038], [5.064, 10.186, 18.72], [1.397, 6.723, 17.191], [8.22, 3.282, 17.985], [8.497, 10.107, 18.682], [6.683, 1.345, 21.309], [6.826, 3.884, 15.539], [5.199, 3.346, 17.993], [10.183, 10.474, 22.775], [1.435, 9.181, 22.405], [4.933, 10.433, 20.824], [1.435, 2.462, 21.018], [10.06, 7.468, 16.624], [1.409, 5.445, 18.741], [4.935, 5.184, 20.823], [6.684, 2.781, 22.835], [6.684, 10.472, 22.78], [4.934, 9.179, 22.408], [3.179, 9.224, 12.186], [8.433, 2.462, 21.018], [3.183, 1.345, 21.309], [3.421, 2.308, 17.464], [1.433, 7.711, 21.017], [3.157, 7.922, 17.38], [10.183, 6.596, 21.309], [4.935, 3.93, 22.407], [8.381, 4.944, 13.144], [8.396, 8.772, 16.734], [9.176, 9.105, 11.461], [1.416, 5.525, 9.703], [6.668, 7.534, 17.32], [9.933, 2.796, 15.412], [1.859, 9.414, 14.556], [3.218, 7.679, 15.165], [6.67, 2.135, 16.836], [5.125, 9.766, 13.955], [4.311, 5.576, 11.53], [10.526, 6.253, 12.925], [8.665, 0.86, 17.052], [10.479, 8.636, 15.07], [6.14, 3.673, 12.273], [6.122, 1.108, 12.346], [4.61, 6.148, 16.944], [8.984, 10.277, 15.156]]}, "run_times": ["melt and quench of 2 cells with the learned potential PET-MAD, 64 runs (162 atoms): 2,284 to 5,014 s each on 4 vCPUs (AMD EPYC, Intel Xeon).", "r²SCAN relaxation, 128 runs (162 atoms): 101 to 951 s each on 16 vCPUs (AMD EPYC, Intel Xeon).", "HSE06 single point, 4 runs (162 atoms): 421 to 576 s each on 16 vCPUs (AMD EPYC)."]}